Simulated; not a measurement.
{"series": "The ions of HfIₙ, in the gas", "what_changes": "the number of I ligands, n", "about": "These values are gathered from the members' own records, and the series may have further members that aren't given here. A pair of members is compared in the methods that have both. The methods disagree on it if two put it in opposite orders, each by more than any stated margin, and it's otherwise too close to tell if one is within that margin. Signs are counted likewise. A percentage is null where the mean size is within the margin. Agreement between methods doesn't show that they're right.", "quantities": [{"quantity": "the vertical ionisation energy, in eV", "methods_and_checks": ["Single points in PySCF, in a triple-zeta basis with diffuse functions (quadruple zeta for CCSD(T)), on ωB97X-D3(BJ) structures, with a shared spin–orbit shift and, unless the value is vertical, zero-point energy. A member may never have been made. The check that follows covers only the members that are marked as within it. On 24 measured vertical ionisation energies of transition metals' compounds (d⁰ and d¹⁰ halides and oxides, metallocenes and two carbonyls), ωB97M-V is off by a mean of 0.22 eV (2.3%), which passes the limit of 5% that was set beforehand, as do its trends."], "members": [{"member": "HfI", "note": "The spin–orbit shift, which is only rough for a transition metal's ions, is 0.11 eV for this value. In ωB97M-V, HfI⁺ at the neutral's structure is a mixture of spins (⟨S²⟩ is 0.48, against 0.00 for a pure singlet), and no energy is corrected for that. Its own record has more doubts.", "ωB97M-V": 6.91, "PBE0-D3(BJ)": 6.77, "r²SCAN-D4": 6.68, "B2GP-PLYP-D3(BJ)": 6.79, "CCSD(T)": 6.91}, {"member": "HfI2", "note": "In ωB97M-V, HfI2 is a mixture of spins (⟨S²⟩ is 0.25, against 0.00 for a pure singlet), and no energy is corrected for that.", "ωB97M-V": 7.87, "PBE0-D3(BJ)": 7.62, "r²SCAN-D4": 7.75, "B2GP-PLYP-D3(BJ)": 7.53, "CCSD(T)": 7.64}, {"member": "HfI3", "ωB97M-V": 7.49, "PBE0-D3(BJ)": 7.38, "r²SCAN-D4": 7.42, "B2GP-PLYP-D3(BJ)": 7.26, "CCSD(T)": 7.31}, {"member": "HfI4", "ωB97M-V": 9.57, "PBE0-D3(BJ)": 9.17, "r²SCAN-D4": 8.94, "B2GP-PLYP-D3(BJ)": 9.33, "CCSD(T)": 9.46}], "agreement": {"margin": 0.05, "all methods": {"on_each_member's_sign": {"agree": 4, "disagree": 0}, "on_each_pair's_order": {"agree": 6, "disagree": 0}}, "PBE0-D3(BJ) against ωB97M-V": {"on_each_member's_sign": {"agree": 4, "disagree": 0}, "on_each_pair's_order": {"agree": 6, "disagree": 0}, "mean_difference": -0.225, "mean_absolute_difference_as_percent_of_the_mean_size": 2.8, "mean_absolute_difference_in_changes_between_members_as_percent_of_their_mean_size": 11.7}, "r²SCAN-D4 against ωB97M-V": {"on_each_member's_sign": {"agree": 4, "disagree": 0}, "on_each_pair's_order": {"agree": 6, "disagree": 0}, "mean_difference": -0.263, "mean_absolute_difference_as_percent_of_the_mean_size": 3.3, "mean_absolute_difference_in_changes_between_members_as_percent_of_their_mean_size": 21.4}, "B2GP-PLYP-D3(BJ) against ωB97M-V": {"on_each_member's_sign": {"agree": 4, "disagree": 0}, "on_each_pair's_order": {"agree": 6, "disagree": 0}, "mean_difference": -0.233, "mean_absolute_difference_as_percent_of_the_mean_size": 2.9, "mean_absolute_difference_in_changes_between_members_as_percent_of_their_mean_size": 8.0}, "CCSD(T) against ωB97M-V": {"on_each_member's_sign": {"agree": 4, "disagree": 0}, "on_each_pair's_order": {"agree": 6, "disagree": 0}, "mean_difference": -0.13, "mean_absolute_difference_as_percent_of_the_mean_size": 1.6, "mean_absolute_difference_in_changes_between_members_as_percent_of_their_mean_size": 9.1}}}, {"quantity": "the adiabatic ionisation energy, in eV", "methods_and_checks": ["Single points in PySCF, in a triple-zeta basis with diffuse functions (quadruple zeta for CCSD(T)), on ωB97X-D3(BJ) structures, with a shared spin–orbit shift and, unless the value is vertical, zero-point energy. A member may never have been made. Each ion has the lowest form that any start reached. Other isomers weren't searched for, and may lie lower. The check that follows covers only the members that are marked as within it. On 23 measured adiabatic ionisation energies of transition metals' compounds (small oxides, carbonyls, Cp compounds and three monofluorides), ωB97M-V is off by a mean of 0.22 eV (2.9%), which passes the limit of 5% that was set beforehand, as do its trends."], "members": [{"member": "HfI", "note": "The spin–orbit shift, which is only rough for a transition metal's ions, is 0.12 eV for this value. In the reference determinant of B2GP-PLYP-D3(BJ), HfI is a mixture of spins (⟨S²⟩ is 1.01, against 0.75 for a pure doublet), which makes B2GP-PLYP-D3(BJ) less sure. Its own record has more doubts.", "ωB97M-V": 6.84, "PBE0-D3(BJ)": 6.72, "r²SCAN-D4": 6.64, "B2GP-PLYP-D3(BJ)": 6.75, "CCSD(T)": 6.88}, {"member": "HfI2", "note": "In ωB97M-V, HfI2 is a mixture of spins (⟨S²⟩ is 0.25, against 0.00 for a pure singlet), and no energy is corrected for that.", "ωB97M-V": 7.43, "PBE0-D3(BJ)": 7.12, "r²SCAN-D4": 7.08, "B2GP-PLYP-D3(BJ)": 7.11, "CCSD(T)": 7.28}, {"member": "HfI3", "ωB97M-V": 7.39, "PBE0-D3(BJ)": 7.25, "r²SCAN-D4": 7.3, "B2GP-PLYP-D3(BJ)": 7.16, "CCSD(T)": 7.27}, {"member": "HfI4", "ωB97M-V": 9.35, "PBE0-D3(BJ)": 9.19, "r²SCAN-D4": 9.18, "B2GP-PLYP-D3(BJ)": 9.26, "CCSD(T)": 9.36}], "agreement": {"margin": 0.05, "all methods": {"on_each_member's_sign": {"agree": 4, "disagree": 0}, "on_each_pair's_order": {"agree": 5, "disagree": 0, "too_close_to_tell": 1}}, "PBE0-D3(BJ) against ωB97M-V": {"on_each_member's_sign": {"agree": 4, "disagree": 0}, "on_each_pair's_order": {"agree": 5, "disagree": 0, "too_close_to_tell": 1}, "mean_difference": -0.182, "mean_absolute_difference_as_percent_of_the_mean_size": 2.4, "mean_absolute_difference_in_changes_between_members_as_percent_of_their_mean_size": 7.8}, "r²SCAN-D4 against ωB97M-V": {"on_each_member's_sign": {"agree": 4, "disagree": 0}, "on_each_pair's_order": {"agree": 5, "disagree": 0, "too_close_to_tell": 1}, "mean_difference": -0.202, "mean_absolute_difference_as_percent_of_the_mean_size": 2.6, "mean_absolute_difference_in_changes_between_members_as_percent_of_their_mean_size": 10.7}, "B2GP-PLYP-D3(BJ) against ωB97M-V": {"on_each_member's_sign": {"agree": 4, "disagree": 0}, "on_each_pair's_order": {"agree": 5, "disagree": 0, "too_close_to_tell": 1}, "mean_difference": -0.182, "mean_absolute_difference_as_percent_of_the_mean_size": 2.4, "mean_absolute_difference_in_changes_between_members_as_percent_of_their_mean_size": 11.0}, "CCSD(T) against ωB97M-V": {"on_each_member's_sign": {"agree": 4, "disagree": 0}, "on_each_pair's_order": {"agree": 5, "disagree": 0, "too_close_to_tell": 1}, "mean_difference": -0.055, "mean_absolute_difference_as_percent_of_the_mean_size": 1.0, "mean_absolute_difference_in_changes_between_members_as_percent_of_their_mean_size": 9.2}}}, {"quantity": "the adiabatic electron affinity, in eV", "methods_and_checks": ["Single points in PySCF, in a triple-zeta basis with diffuse functions (quadruple zeta for CCSD(T)), on ωB97X-D3(BJ) structures, with a shared spin–orbit shift and, unless the value is vertical, zero-point energy. A member may never have been made. Each ion has the lowest form that any start reached. Other isomers weren't searched for, and may lie lower. The check that follows covers only the members that are marked as within it. On 36 measured adiabatic electron affinities of transition metals' compounds (mostly oxides and carbonyls, with only two halides), ωB97M-V is off by a mean of 0.20 eV (9.8%), which passes the limit of 12% that was set beforehand, as do its trends."], "members": [{"member": "HfI", "note": "In the reference determinant of B2GP-PLYP-D3(BJ), HfI is a mixture of spins (⟨S²⟩ is 1.01, against 0.75 for a pure doublet), which makes B2GP-PLYP-D3(BJ) less sure.", "ωB97M-V": 0.81, "PBE0-D3(BJ)": 0.93, "r²SCAN-D4": 1.01, "B2GP-PLYP-D3(BJ)": 0.82, "CCSD(T)": 0.82}, {"member": "HfI2", "note": "In ωB97M-V, HfI2 is a mixture of spins (⟨S²⟩ is 0.25, against 0.00 for a pure singlet), and no energy is corrected for that.", "ωB97M-V": 1.47, "PBE0-D3(BJ)": 1.43, "r²SCAN-D4": 1.37, "B2GP-PLYP-D3(BJ)": 1.51, "CCSD(T)": 1.53}, {"member": "HfI3", "note": "The triplet of HfI3⁻ lies too close to its singlet to be sure of its spin. In ωB97M-V, HfI3⁻ is a mixture of spins (⟨S²⟩ is 0.46, against 0.00 for a pure singlet), and no energy is corrected for that.", "ωB97M-V": 1.52, "PBE0-D3(BJ)": 1.39, "r²SCAN-D4": 1.4, "B2GP-PLYP-D3(BJ)": 1.32, "CCSD(T)": 1.45}, {"member": "HfI4", "ωB97M-V": 1.74, "PBE0-D3(BJ)": 1.59, "r²SCAN-D4": 1.57, "B2GP-PLYP-D3(BJ)": 1.41, "CCSD(T)": 1.55}], "agreement": {"margin": 0.05, "all methods": {"on_each_member's_sign": {"agree": 4, "disagree": 0}, "on_each_pair's_order": {"agree": 4, "disagree": 1, "too_close_to_tell": 1}}, "PBE0-D3(BJ) against ωB97M-V": {"on_each_member's_sign": {"agree": 4, "disagree": 0}, "on_each_pair's_order": {"agree": 5, "disagree": 0, "too_close_to_tell": 1}, "mean_difference": -0.05, "mean_absolute_difference_as_percent_of_the_mean_size": 7.9, "mean_absolute_difference_in_changes_between_members_as_percent_of_their_mean_size": 31.7}, "r²SCAN-D4 against ωB97M-V": {"on_each_member's_sign": {"agree": 4, "disagree": 0}, "on_each_pair's_order": {"agree": 5, "disagree": 0, "too_close_to_tell": 1}, "mean_difference": -0.0475, "mean_absolute_difference_as_percent_of_the_mean_size": 10.6, "mean_absolute_difference_in_changes_between_members_as_percent_of_their_mean_size": 39.8}, "B2GP-PLYP-D3(BJ) against ωB97M-V": {"on_each_member's_sign": {"agree": 4, "disagree": 0}, "on_each_pair's_order": {"agree": 4, "disagree": 1, "too_close_to_tell": 1}, "mean_difference": -0.12, "mean_absolute_difference_as_percent_of_the_mean_size": 10.5, "mean_absolute_difference_in_changes_between_members_as_percent_of_their_mean_size": 46.5}, "CCSD(T) against ωB97M-V": {"on_each_member's_sign": {"agree": 4, "disagree": 0}, "on_each_pair's_order": {"agree": 4, "disagree": 0, "too_close_to_tell": 2}, "mean_difference": -0.0475, "mean_absolute_difference_as_percent_of_the_mean_size": 6.0, "mean_absolute_difference_in_changes_between_members_as_percent_of_their_mean_size": 29.2}}}, {"quantity": "the peak of the total cross section for ionisation by electrons, in Å²", "methods_and_checks": ["The binary-encounter-Bethe (BEB) model, on PySCF's Hartree–Fock orbitals with its threshold moved to DFT's ionisation energy, or on G₀W₀'s levels from ωB97X-D3(BJ). Both have core potentials beyond Ne. On 1 measured peak cross section of a transition metal's compound, BEB on Hartree–Fock's levels is off by 0.30 Å² (2.0%), but that is too few to judge."], "members": [{"member": "HfI", "note": "In the reference determinant of B2GP-PLYP-D3(BJ), HfI is a mixture of spins (⟨S²⟩ is 1.01, against 0.75 for a pure doublet), which makes B2GP-PLYP-D3(BJ) less sure.", "BEB on Hartree–Fock's levels": 11.9, "BEB on G₀W₀'s levels": 12.6}, {"member": "HfI2", "note": "In ωB97M-V, HfI2 is a mixture of spins (⟨S²⟩ is 0.25, against 0.00 for a pure singlet), and no energy is corrected for that.", "BEB on Hartree–Fock's levels": 15.6, "BEB on G₀W₀'s levels": 16.8}, {"member": "HfI3", "BEB on Hartree–Fock's levels": 19.5, "BEB on G₀W₀'s levels": 21.3}, {"member": "HfI4", "BEB on Hartree–Fock's levels": 24.2, "BEB on G₀W₀'s levels": 26.3}], "agreement": {"BEB on G₀W₀'s levels against BEB on Hartree–Fock's levels": {"on_each_member's_sign": {"agree": 4, "disagree": 0}, "on_each_pair's_order": {"agree": 6, "disagree": 0}, "mean_difference": 1.45, "mean_absolute_difference_as_percent_of_the_mean_size": 8.1, "mean_absolute_difference_in_changes_between_members_as_percent_of_their_mean_size": 11.8}}}, {"quantity": "the mean static electronic polarisability, in Å³", "methods_and_checks": ["ωB97M-V without its VV10 term, in PySCF, with all electrons in x2c-TZVPPall and diffuse functions. The polarisability is the electronic part alone, from the dipole in small static fields. The check that follows covers only the members that are marked as within it. On 16 measured polarisabilities (of hydrides, halides, three metallocenes and OsO4), ωB97M-V is off by a mean of 0.31 Å³ (3.6%), which passes the limit of 6% that was set beforehand, as do its trends."], "members": [{"member": "HfI", "note": "In the reference determinant of B2GP-PLYP-D3(BJ), HfI is a mixture of spins (⟨S²⟩ is 1.01, against 0.75 for a pure doublet), which makes B2GP-PLYP-D3(BJ) less sure.", "ωB97M-V": 17.0}, {"member": "HfI2", "note": "In ωB97M-V, HfI2 is a mixture of spins (⟨S²⟩ is 0.25, against 0.00 for a pure singlet), and no energy is corrected for that.", "ωB97M-V": 18.4}, {"member": "HfI3", "ωB97M-V": 21.9}, {"member": "HfI4", "ωB97M-V": 26.7}]}]}